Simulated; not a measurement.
{"formula": "La2ScZrO", "space_group": "P4/mmm", "property": "relaxed structure and formation energy", "method": {"name": "r²SCAN", "program": "dft", "known_error": "On compounds other than oxides and halides in our tests, it missed measured formation enthalpies by 0.06 eV per atom and volumes by 1.6% on average. Its competing phases and elements may have used any of our builds. Put on one zero, their energies agreed within 0.13 meV per atom in nine of ten, but about one magnetic run in fifty ended in another state."}, "notes": ["A learned potential took the relaxation's first steps, and DFT finished it. No distortion of lower symmetry was looked for, except any that an order of spins or orbitals brings, so the crystal may be unstable against one.", "The hull is built from a list of measured and predicted phases of these elements, in the same method. Most of those were relaxed by a learned potential and then loosely by DFT, which in a few left the potential's cell as it was.", "In our tests the cohesive energies of 22 transition metals missed by 0.4 eV per atom on average, and a compound carries its elements' errors in proportion.", "The states at the Fermi level are averaged over about 0.1 eV.", "Our list of phases has no other structure of this formula, so none was compared."], "caution": "Some of these results are doubtful; see the notes after them.", "values": {"formation_energy_eV_per_atom": -1.22, "energy_above_hull_meV_per_atom": 70, "cohesive_energy_eV_per_atom": 5.3, "band_gap_eV": 0.0, "states_at_fermi_level_per_eV_per_atom": 0.37, "unenhanced_sommerfeld_coefficient_mJ_per_K2_per_mol_of_atoms": 0.87, "density_g_per_cm3": 5.99, "volume_Å3_per_atom": 23.85, "magnetic_order": "antiferromagnetic", "kind_of_order_is_decided_in_this_method": true, "net_moment_μB_per_formula_unit": 0.0, "dimensions_of_bonding": 3, "is_polar": false, "nearest_neighbours_Å": {"Sc–O": 2.1, "La–O": 2.67, "La–Zr": 3.39}, "neighbours": {"La": "2 O at 2.67 Å (180° apart), 4 Sc at 3.39 Å, 4 Zr at 3.39 Å and 4 La at 3.77 Å", "Sc": "2 O at 2.10 Å (180° apart), 8 La at 3.39 Å and 4 Zr at 3.77 Å", "Zr": "8 La at 3.39 Å and 4 Sc at 3.77 Å", "O": "2 Sc at 2.10 Å (180° apart) and 4 La at 2.67 Å [OSc₂La₄ octahedron]"}, "lowest_mixture_of_other_formulas": [{"formula": "La", "share_of_atoms": 0.4}, {"formula": "Sc2O3", "space_group": "Ia-3", "share_of_atoms": 0.333, "formation_energy_eV_per_atom": -3.857, "structure_is_from": "the Materials Project"}, {"formula": "ScZr8", "space_group": "P6/mmm", "share_of_atoms": 0.225, "formation_energy_eV_per_atom": -0.02, "structure_is_by_analogy": true}, {"formula": "Sc", "share_of_atoms": 0.042}], "energy_above_that_mixture_meV_per_atom": 70}, "structure": {"cell": {"a": 5.333, "c": 4.192}, "sites": [["La", "2e", 0, 0.5, 0.5], ["Sc", "1a", 0, 0, 0], ["Zr", "1c", 0.5, 0.5, 0], ["O", "1b", 0, 0, 0.5]], "relaxed_in": "r²SCAN", "before_relaxation": {"source": "a calculated one from the Alexandria database", "space_group": "P4/mmm", "cell": {"a": 5.263, "c": 4.257}, "sites": [["La", "2e", 0, 0.5, 0.5], ["Sc", "1a", 0, 0, 0], ["Zr", "1c", 0.5, 0.5, 0], ["O", "1b", 0, 0, 0.5]]}}, "notes_on_the_results": {"notes": ["The formation energy is relative to double hcp La, hcp Sc (ferromagnetic in r²SCAN, unlike the real metal; the moments lower that metal by about 40 meV per Sc atom), ω-Zr (lower in r²SCAN than its usual form) and O₂ molecules.", "Only some starts reach its moments, and DFT often gives such a metal moments that the real one lacks, so this one's may not be real."]}, "run_times": {"relaxation_and_ground_state": ["The learned potential PET-MAD, first guess at the structure, which DFT may not use (5 atoms): 12 s on 4 vCPUs (AMD EPYC).", "r²SCAN single point, 14 runs: from 5 s (5 atoms, 300 k-points, spin-polarised, light settings) to 39 s (10 atoms, 192 k-points, spin-polarised, light settings) on 4 vCPUs (AMD EPYC), summing to 3.8 min.", "r²SCAN single point (10 atoms, 384 k-points, spin-polarised): 18 s on 16 vCPUs (AMD EPYC).", "r²SCAN relaxation, 3 runs (5 atoms): from 9 s (768 k-points, 4 steps) to 14 s (300 k-points, 5 steps) on 4 vCPUs (AMD EPYC), summing to 33 s.", "r²SCAN relaxation, 2 runs (10 atoms, spin-polarised): 16 s (160 k-points, 5 steps) and 17 s (384 k-points, 4 steps) on 16 vCPUs (AMD EPYC).", "r²SCAN single point with band energies (10 atoms, 384 k-points, bands at 109 k-points, spin-polarised): 11 s on 16 vCPUs (AMD EPYC).", "Together these used 35 vCPU-minutes."]}}